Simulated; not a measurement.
{"formula": "Mg2Ni", "space_group": "P6_222", "property": "electric field gradients and quadrupole couplings", "method": {"name": "r²SCAN", "program": "our DFT code", "known_error": "In our tests on 74 crystals, 83 quadrupole couplings of various elements lay typically 10% from the measured ones, and within 25% four times in five, though small ones can be far off."}, "notes": ["The gradients are for atoms at rest. Vzz is the tensor's principal value of largest size. A coupling is the size of eQVzz/h, for the isotope's tabulated quadrupole moment Q (Stone, IAEA, INDC(NDS)-0833, 2021). A site's number counts its element's sites in the structure's order."], "caution": "Some of these results are doubtful; see the notes after them.", "structure": {"cell": {"a": 5.152, "c": 13.095}, "sites": [["Mg", "6f", 0.5, 0, 0.1157], ["Mg", "6i", 0.1644, 0.3288, 0], ["Ni", "3b", 0, 0, 0.5], ["Ni", "3d", 0.5, 0, 0.5]], "relaxed_in": "r²SCAN", "starting_structure": "a measured one from the Crystallography Open Database"}, "values": {"sites": {"Mg1": {"Vzz_1e21_V_per_m2": -2.09, "asymmetry": 0.56, "Vzz_axis": "at right angles to c", "isotope": "25Mg", "quadrupole_coupling_size_MHz": 10.1, "highest_NQR_line_MHz": 2.86}, "Mg2": {"Vzz_1e21_V_per_m2": -2.41, "asymmetry": 0.37, "Vzz_axis": "at 39° to its shortest bond (to Ni)", "isotope": "25Mg", "quadrupole_coupling_size_MHz": 11.6, "highest_NQR_line_MHz": 3.39}, "Ni1": {"Vzz_1e21_V_per_m2": -5.88, "asymmetry": 0.02, "isotope": "61Ni", "quadrupole_coupling_size_MHz": 23.0, "highest_NQR_line_MHz": 11.5}, "Ni2": {"Vzz_1e21_V_per_m2": -5.24, "asymmetry": 0.1, "isotope": "61Ni", "quadrupole_coupling_size_MHz": 20.5, "highest_NQR_line_MHz": 10.3}}}, "ground_state": {"method": "r²SCAN", "program": "our DFT code", "energy_above_hull_meV_per_atom": 0, "magnetic_order": "none"}, "notes_on_the_results": {"notes": ["The gradient at Ni1 and Ni2 is less sure than the known error says. In our repeats of gradients over 0.3 × 10²¹ V/m² that passed our other checks, our DFT code's and VASP's sizes differed by over a quarter at 17 of 48 sites of Ni and 12 of 44 of Ir, against 4% of all others.", "At Ni1 and Ni2, a coarser mesh of k-points may change the gradient by up to a quarter, or by 0.04 × 10²¹ V/m² where it is small."]}, "run_times": {"this_property": ["Our DFT code, r²SCAN single point with electric field gradients, 2 runs (18 atoms): 10 s (400 k-points) and 21 s (735 k-points) on 16 vCPUs (AMD EPYC)."]}}